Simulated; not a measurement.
{"formula": "CoO", "space_group": "R-3m", "property": "relaxed structure and ground state", "method": {"name": "PBEsol", "program": "dft", "in_general": "The crystal is relaxed with density functional theory in a plane-wave PAW code, using PBEsol, a GGA functional, with spin. DFT starts from a learned potential's guess (PET-MAD or PET-OMat) where that lies near the starting structure, and from the starting structure too where the guess goes far. A few collinear magnetic orders are tried wherever a moment survives, and the relaxation keeps the starting symmetry unless such an order lowers it. All this is at 0 K, for perfectly ordered crystals, without zero-point energy, spin–orbit coupling, a Hubbard U or long-range dispersion forces.", "caveats": ["The ground state's runs didn't search the filling of the open d or f shell, so a state of lower energy, perhaps with a gap, may have been missed."]}, "structure": {"cell": {"a": 2.747, "c": 8.013}, "sites": [["Co", "3a", 0, 0, 0], ["O", "3b", 0, 0, 0.5]], "relaxed_in": "PBEsol", "starting_structure": "a measured one from the Crystallography Open Database", "before_relaxation": {"space_group": "Fm-3m", "cell": {"a": 4.263}, "sites": [["Co", "4a", 0, 0, 0], ["O", "4b", 0.5, 0.5, 0.5]]}}, "values": {"volume_Å3_per_atom": 8.73, "density_g_per_cm3": 7.13, "formation_energy_eV_per_atom": -0.644, "band_gap_eV": 0.0, "magnetic_order": "antiferromagnetic", "net_spin_moment_μB_per_formula_unit": 0.0, "largest_atomic_spin_moment_μB": 2.27}, "measured": ["The calculation began from the structure of COD 1533087 (Sasaki et al., Proceedings of the Japan Academy Series B, 1979, doi:10.2183/pjab.55.43)."], "notes_on_the_results": {"notes": ["Relaxed CoO: space group R-3m, 2 atoms in the primitive cell, 8.73 Å³ per atom, 7.13 g/cm³", "The crystal began in space group Fm-3m with 2 atoms in the primitive cell, and lost some of that symmetry.", "Neighbours: Co has 6 O at 2.07 Å and 6 Co at 2.75 Å [CoO₆ octahedron, angles 83 to 97°]. O has 6 Co at 2.07 Å.", "Formation energy: −0.644 eV per atom, from ferromagnetic hcp Co (space group P6_3/mmc) and O₂ molecules.", "Magnetism: antiferromagnetic, with no net moment. Spins are parallel out to 2.75 Å, and opposed in all of the Co–Co pairs at 3.11 Å and in all at 4.15 Å. The spins form alternating (001) layers, 2.7 Å apart. In the usual cubic axes of the undistorted crystal, they are (111) layers. The pairs that O bridges at over 140° are Co–O–Co at 4.15 Å (180°), all opposed. The moments within atomic spheres, whose radii are about 0.4 of each atom's shortest bond and so grow with it, are Co ±2.27 μB.", "This is the lowest state found from 14 collinear starts. On the structure to which parallel spins first relaxed, rougher runs with fewer k-points give the states these energies in meV per Co, by the share of Co–Co pairs that are opposed: this order (half at 2.94 Å and all at 4.16 Å), −163; 1/3 at 2.94 Å and 1/3 at 4.16 Å, −26; parallel, 0; 2/3 at 2.94 Å and 1/3 at 4.16 Å, +4.8. With each relaxed and with the full k-points, this state lies 250 meV per Co below parallel spins. The list leaves out further states, from +59 up.", "Parallel spins gain 31 meV per Co on leaving the crystal's symmetry, under which the electrons share a degenerate level's orbitals equally. That comes from filling some of those orbitals rather than others, together with the distortion, and mostly from the filling if the atoms hardly move. The comparison of the orders allows for it.", "Band gap (PBEsol): none, so it is a metal. The density of states at the Fermi level, averaged over about 0.1 eV, is 0.79 per eV per atom."]}, "run_times": {"this_calculation": ["PBEsol single point, 19 runs: from 1 s (2 atoms, 432 k-points, spin-polarised) to 11 s (4 atoms, 432 k-points, spin-polarised, light settings) on 4 vCPUs (Intel Xeon), summing to 60 s.", "PBEsol relaxation, 5 runs (spin-polarised): from 19 s (2 atoms, 17×17×17 k-mesh, 8 steps) to 56 s (4 atoms, 1,323 k-points, 5 steps) on 4 vCPUs (Intel Xeon), summing to 2.7 min.", "PBEsol relaxation, 2 runs (4 atoms, 6,250 k-points, spin-polarised): 22 s (4 steps) and 28 s (6 steps) on 16 vCPUs (Intel Xeon).", "PBEsol single point with band energies (4 atoms, 6,250 k-points, bands at 610 k-points, spin-polarised): 1.9 min on 4 vCPUs (Intel Xeon).", "Together these used 36 vCPU-minutes."]}}